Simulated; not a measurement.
{"series": "Guests put into the same voids of amorphous Cu₅₀Ta₅₀, in which only the guest changes", "guest": "Ru", "host": "amorphous Cu₅₀Ta₅₀", "what": "One extra Ru atom, put in turn into each cell's roomiest void and the roomiest that lies 4.5 Å or more from that, and the lowest way that was found out of the place in which it comes to rest. That can be the site of a host atom, which it has pushed away. These are single hops, often uphill or with neighbours moving too, and not a path across the film.", "method": "Plane-wave PAW DFT in our DFT code, in neutral cells at the host's own lattice, with a Gaussian smearing of 0.1 eV and no vibrational terms. r²SCAN relaxed the atoms to about 0.025 eV/Å, and ran climbing-image elastic bands to 0.06, at the one k-point (¼, ¼, ¼) and without the program's default test that a top has only one unstable direction. Its energies are single points with a search for lower electronic states, on a shifted 2×2×2 mesh, with a smooth cutoff centred on 510 eV, and are extrapolated to no smearing. PBEsol and RPBE have the same structures, scaled to the host's volume in that functional, with no relaxation or search of their own, so a very low barrier can come out negative. They start from r²SCAN's state, or for a foreign guest from V to Ni afresh, with a moment on it.", "search": "The learned potential PET-MAD-S 1.6 let the guest fall, up to six times, to any lower state that it found within 2 Å or behind a barrier under 0.3 eV. It then pulled it in up to 16 directions until it rested in a well 2 Å or more away, and relaxed up to six of those paths. r²SCAN ran up to four of the lowest. From r²SCAN's start, another learned potential then made bands to up to 32 points around the guest, and r²SCAN ran up to three of the lowest. Where r²SCAN met a lower start, both searches proposed again from there, for up to six rounds in all. r²SCAN's lowest band from the last start that moves the guest 1.8 Å or more is given, with any that ends in a well preferred.", "definitions": "The solution energy is the cell's with the guest, less the host's and that of an atom of the guest's element. Where the host relaxed to a lower state once the guest was taken out, that state is the reference (host_settled_by_eV). The barrier is the path's top over its start, and the top over the element is the sum of those two. Any settling of the glass along the path counts in its top and end. An element's reference is its crystal, relaxed in each functional: hexagonal close-packed Ru. A rate is (kT/h) exp(−barrier/kT), with that prefactor assumed, for a guest that is already at the start. It ignores the hop back, and so is no rate of diffusion. Neighbours lie within 0.45 Å of the sum of the two covalent radii. Charges and volumes are Bader's, and are null where the program warned of unstable basins at or beside the guest, and for Be, whose charges proved erratic. Moments are Hirshfeld's, and in a host that is otherwise no magnet a small one on the cell alone may be an artefact. atoms_near lists those within 3.6 Å of the guest, by their x, y and z from it in Å. band is at the one k-point, and gives each image's distance of the guest from its start in Å, and its energy in eV. Of the other bands, an unfinished one was usually stopped as too high, so its top is no saddle, and one to no well ends under 0.05 eV below its top. band's_warnings are the program's own codes. estimated_change_at_a_relaxed_volume_eV comes from the pressures and the bulk modulus, and isn't included in any value.", "lab_check": "This missed its check. In 16 scored cases in glasses of metals alone, the main method's mean barrier was on average 48% from the measured activation energy of diffusion (Hahn et al., 1987; Dörner and Mehrer, 1991; Sharma et al., 1994; Faupel et al., 2003; Rigoni et al., 2024), and too low in all, where our mark was 20%. So these single hops' barriers and rates shouldn't be taken for those of long-range diffusion. Changes between guests in one glass were off by a mean of 0.18 eV, or 65% of their measured size, and 8 of the 8 over 0.3 eV had the right sign. Ag's mean barrier in CuZr was 32% over a doubtful measurement that we had set aside beforehand. No solution energy was checked.", "known_errors": "Sites differ, so in nitrides and carbides a case's mean solution energy has a standard error of about 0.24 eV (34% of its typical size), and its mean barrier one of 0.23 eV (18%). In other hosts those are 0.16 eV (26%) and 0.18 eV (16%). A missed path leaves a barrier too high, and a missed site leaves a solution energy too high and usually its barrier too low. A settling of the glass that no run exposed counts as binding, and leaves a solution energy too low. The later rounds of the search lowered the first round's top by over 0.1 eV in 161 of 791 voids. In 5% of hops the motion across the top is chiefly the host's, so the barrier of the guest's own step may differ. In 15 cases, a search twice as hard from another seed moved 90 solution energies by a mean of 0.24 eV (31% of their mean size): 22 down and 14 up by over 0.1 eV, and at worst by 2.0. It moved 88 barriers by a mean of 0.29 eV (22% of their mean size): 22 down and 24 up by over 0.1 eV, and at worst by 2.5. It moved those 15 cases' mean barriers by a mean of 0.16 eV (12% of their mean size). Going from the one k-point to the mesh moved 1309 barriers of voids and vacancies by a mean of 0.05 eV (5% of their mean size), and a 3×3×3 mesh then moved 16 voids' barriers by a mean of 0.02 eV (1% of their mean size). VASP's r²SCAN, on the same structures, differed from 23 barriers by a mean of 0.005 eV (0.5% of their mean size). The test of a top's order left 13 voids' barriers unchanged, 12 of them in metallic glasses. Three more, in trial cells of nitrides, gave no comparison, as the repeat found a lower start. No larger cell was tried.", "the_host": {"cells": "3 periodic cells with no surface, chosen from four or five for a low energy and no strong Bragg peak, though so small a cell can be partly ordered or demixed. Learned potentials quenched them from the melt (NEP89, under 1 GPa, at about 2 K/ps; PET-MAD-S 1.6 at about 50 K/ps). The learned PET-MAD-S 1.6 annealed each briefly and kept whichever of 550 or more local disturbances, swaps of unlike atoms among them, lowered it, and r²SCAN relaxed it to about zero stress. Such a glass can still settle further, and a deposited film can be more porous, less pure or crystalline.", "atoms_in_a_cell": {"Cu": 50, "Ta": 50}, "in_r²SCAN_without_spin": {"density_g_cm3": 13.54, "one_cell's_rough_bulk_modulus_GPa": 190, "states_at_the_Fermi_level_per_eV_and_atom": 0.66}}, "over_the_voids": {"solution_energy_eV": {"count": 6, "mean": {"r²SCAN": 0.09, "PBEsol": 0.22, "RPBE": 0.17}, "r²SCAN's_range": [-0.57, 0.61], "r²SCAN's_standard_error": 0.17, "methods'_agreement_beyond_0.05_eV": {"on_each_member's_sign": {"agree": 4, "disagree": 1, "too_close_to_tell": 1}, "on_each_pair's_order": {"agree": 15, "disagree": 0}}}, "barrier_eV": {"count": 6, "mean": {"r²SCAN": 1.07, "PBEsol": 1.04, "RPBE": 0.87}, "r²SCAN's_range": [0.48, 1.99], "r²SCAN's_standard_error": 0.21, "methods'_agreement_beyond_0.05_eV": {"on_each_member's_sign": {"agree": 6, "disagree": 0}, "on_each_pair's_order": {"agree": 13, "disagree": 0, "too_close_to_tell": 2}}}, "top_over_the_element_eV": {"count": 6, "mean": {"r²SCAN": 1.16, "PBEsol": 1.26, "RPBE": 1.04}, "r²SCAN's_range": [0.39, 1.49], "r²SCAN's_standard_error": 0.18, "methods'_agreement_beyond_0.05_eV": {"on_each_member's_sign": {"agree": 6, "disagree": 0}, "on_each_pair's_order": {"agree": 9, "disagree": 2, "too_close_to_tell": 4}}}}, "voids": [{"cell": 1, "took_the_site_of_a_host_atom": "Cu", "solution_energy_eV": {"r²SCAN": 0.48, "PBEsol": 0.64, "RPBE": 0.56}, "barrier_eV": {"r²SCAN": 0.91, "PBEsol": 0.87, "RPBE": 0.67}, "top_over_the_element_eV": {"r²SCAN": 1.39, "PBEsol": 1.51, "RPBE": 1.23}, "end_over_start_eV": {"r²SCAN": 0.74, "PBEsol": 0.72, "RPBE": 0.51}, "log10_of_the_hop's_rate_per_s": {"100 °C": {"r²SCAN": 0.6, "PBEsol": 1.1, "RPBE": 3.9, "spread": 3.3}, "400 °C": {"r²SCAN": 6.3, "PBEsol": 6.6, "RPBE": 8.1, "spread": 1.8}}, "in_r²SCAN": {"start's_distance_from_the_void_Å": 2.4, "at_the_start": {"neighbours": {"Cu": {"count": 8, "shortest_Å": 2.54, "mean_Å": 2.74}, "Ta": {"count": 5, "shortest_Å": 2.49, "mean_Å": 2.8}}, "charge_e": -0.78, "volume_Å³": 17.3, "moment_μB": 0.0, "atoms_near": "Ta -0.29 -0.27 -2.46; Cu -1.68 -0.44 1.86; Cu 2.20 0.32 -1.42; Cu 0.74 2.24 -1.24; Ta -0.76 2.21 1.29; Cu 1.16 -2.10 -1.19; Ta 0.42 -2.21 1.49; Cu 0.82 0.30 2.56; Cu 2.48 -0.99 0.51; Cu -1.66 1.98 -1.37; Ta 2.34 1.56 1.03; Cu -2.87 1.01 0.27; Ta -1.44 -2.67 -0.82; Cu -2.84 -0.60 -1.54"}, "host_atoms_displaced_over_1_Å_at_the_start": {"Cu": 3, "Ta": 1}, "rise_in_the_cell's_pressure_on_insertion_GPa": 1.9, "estimated_change_at_a_relaxed_volume_eV": {"solution_energy": -0.09, "barrier": -0.04}, "at_the_top": {"neighbours": {"Cu": {"count": 7, "shortest_Å": 2.43, "mean_Å": 2.71}, "Ta": {"count": 5, "shortest_Å": 2.36, "mean_Å": 2.89}}, "charge_e": -0.8, "volume_Å³": 17.3, "moment_μB": 0.0, "atoms_near": "Ta -1.09 -1.51 -1.45; Cu 1.51 1.88 0.36; Cu 2.29 -0.29 -0.95; Cu -1.67 -1.18 1.46; Cu -0.43 1.36 2.09; Ta 1.72 -0.57 1.83; Cu -1.86 1.12 -1.48; Ta 0.72 1.40 -2.21; Cu -1.71 2.59 0.45; Cu 0.20 -2.61 1.89; Ta 1.42 -2.95 -0.47; Ta -3.28 0.76 0.86"}, "moving_most_across_the_top": "the guest", "at_the_end": {"neighbours": {"Cu": {"count": 6, "shortest_Å": 2.44, "mean_Å": 2.65}, "Ta": {"count": 6, "shortest_Å": 2.36, "mean_Å": 2.92}}, "charge_e": -0.85, "volume_Å³": 17.4, "moment_μB": 0.0}, "jump_Å": 2.4, "neighbours_left_behind": 7, "other_atoms_that_moved_over_1_Å": ["Cu 2.4", "Cu 1.7", "Ta 1.4"], "band": [[0.0, 0.0], [0.3, 0.18], [0.7, 0.42], [1.0, 0.33], [1.3, 0.26], [1.6, 0.3], [1.8, 0.73], [2.0, 0.88], [2.2, 0.82], [2.4, 0.75]], "other_bands'_tops_eV": ["1.60", "1.20 (unfinished)", "1.60 (unfinished)", "2.47 (unfinished)", "2.64 (unfinished)"], "moved_with_spin": false, "rise_in_the_cell's_pressure_from_start_to_top_GPa": 0.38}}, {"cell": 1, "solution_energy_eV": {"r²SCAN": 0.02, "PBEsol": 0.12, "RPBE": 0.02}, "barrier_eV": {"r²SCAN": 0.85, "PBEsol": 0.78, "RPBE": 0.61}, "top_over_the_element_eV": {"r²SCAN": 0.87, "PBEsol": 0.9, "RPBE": 0.63}, "end_over_start_eV": {"r²SCAN": 0.52, "PBEsol": 0.47, "RPBE": 0.42}, "log10_of_the_hop's_rate_per_s": {"100 °C": {"r²SCAN": 1.4, "PBEsol": 2.4, "RPBE": 4.6, "spread": 3.2}, "400 °C": {"r²SCAN": 6.8, "PBEsol": 7.3, "RPBE": 8.6, "spread": 1.8}}, "in_r²SCAN": {"start's_distance_from_the_void_Å": 0.5, "at_the_start": {"neighbours": {"Cu": {"count": 5, "shortest_Å": 2.47, "mean_Å": 2.68}, "Ta": {"count": 7, "shortest_Å": 2.39, "mean_Å": 2.82}}, "charge_e": -1.11, "volume_Å³": 17.4, "moment_μB": 0.0, "atoms_near": "Ta 1.79 -1.48 -0.55; Ta -0.97 1.58 1.61; Cu -1.62 1.22 -1.41; Cu 1.02 -0.99 2.02; Cu 0.49 2.40 -0.75; Ta -2.51 -0.72 0.30; Ta -0.70 -1.33 -2.32; Cu 0.70 0.92 -2.65; Ta -0.46 -2.91 0.21; Ta 1.98 1.45 1.69; Cu 2.56 1.10 -1.18; Ta -1.55 -1.26 2.91"}, "host_atoms_displaced_over_1_Å_at_the_start": {}, "rise_in_the_cell's_pressure_on_insertion_GPa": 1.87, "estimated_change_at_a_relaxed_volume_eV": {"solution_energy": -0.09, "barrier": -0.03}, "at_the_top": {"neighbours": {"Cu": {"count": 2, "shortest_Å": 2.48, "mean_Å": 2.57}, "Ta": {"count": 8, "shortest_Å": 2.36, "mean_Å": 2.82}}, "charge_e": -1.21, "volume_Å³": 18.6, "moment_μB": 0.0, "atoms_near": "Ta -2.29 0.49 0.32; Ta 2.30 0.13 -0.86; Cu 1.70 0.23 1.79; Ta 0.53 -2.39 -0.45; Cu -0.84 2.04 -1.49; Ta -0.24 2.46 1.42; Ta 0.25 -0.39 -2.82; Ta -0.86 -0.12 2.80; Ta -2.04 -1.73 -1.60; Cu 1.27 2.99 -0.76; Ta -2.33 -2.43 1.07; Cu 0.17 -2.67 2.38"}, "moving_most_across_the_top": "the guest", "at_the_end": {"neighbours": {"Cu": {"count": 2, "shortest_Å": 2.48, "mean_Å": 2.55}, "Ta": {"count": 9, "shortest_Å": 2.43, "mean_Å": 2.86}}, "charge_e": -1.32, "volume_Å³": 18.8, "moment_μB": 0.0}, "jump_Å": 2.34, "neighbours_left_behind": 5, "other_atoms_that_moved_over_1_Å": ["Ta 1.4"], "band": [[0.0, 0.0], [0.5, 0.36], [0.9, 0.31], [1.3, 0.93], [1.7, 0.69], [2.1, 0.52], [2.3, 0.5]], "other_bands'_tops_eV": ["0.93", "1.19 (unfinished)", "1.19 (unfinished)", "1.19 (unfinished)", "1.17 (unfinished)"], "moved_with_spin": false, "rise_in_the_cell's_pressure_from_start_to_top_GPa": 0.35}}, {"cell": 2, "took_the_site_of_a_host_atom": "Cu", "solution_energy_eV": {"r²SCAN": 0.61, "PBEsol": 0.71, "RPBE": 0.69}, "barrier_eV": {"r²SCAN": 0.87, "PBEsol": 0.88, "RPBE": 0.58}, "top_over_the_element_eV": {"r²SCAN": 1.49, "PBEsol": 1.58, "RPBE": 1.27}, "end_over_start_eV": {"r²SCAN": -0.01, "PBEsol": -0.01, "RPBE": -0.21}, "log10_of_the_hop's_rate_per_s": {"100 °C": {"r²SCAN": 1.1, "PBEsol": 1.1, "RPBE": 5.1, "spread": 4.0}, "400 °C": {"r²SCAN": 6.6, "PBEsol": 6.6, "RPBE": 8.8, "spread": 2.2}}, "in_r²SCAN": {"start's_distance_from_the_void_Å": 2.1, "at_the_start": {"neighbours": {"Cu": {"count": 8, "shortest_Å": 2.39, "mean_Å": 2.68}, "Ta": {"count": 5, "shortest_Å": 2.5, "mean_Å": 2.94}}, "charge_e": -0.7, "volume_Å³": 17.0, "moment_μB": 0.0, "atoms_near": "Cu 1.58 1.19 -1.34; Ta -2.27 1.03 -0.10; Cu 2.47 -0.40 0.27; Cu -1.41 -1.79 1.07; Cu -0.48 -0.10 2.54; Cu -0.45 0.79 -2.50; Ta 0.75 -2.59 -0.25; Ta -1.55 -1.34 -1.81; Cu -0.65 2.21 1.62; Cu 1.14 -1.06 -2.43; Cu 1.92 2.27 0.84; Ta -0.20 3.08 -0.99; Cu 1.94 0.54 2.57; Ta 1.45 -2.14 2.44"}, "host_atoms_displaced_over_1_Å_at_the_start": {"Cu": 2}, "rise_in_the_cell's_pressure_on_insertion_GPa": 1.72, "estimated_change_at_a_relaxed_volume_eV": {"solution_energy": -0.07, "barrier": -0.06}, "at_the_top": {"neighbours": {"Cu": {"count": 4, "shortest_Å": 2.4, "mean_Å": 2.62}, "Ta": {"count": 7, "shortest_Å": 2.4, "mean_Å": 2.91}}, "charge_e": -0.97, "volume_Å³": 18.1, "moment_μB": 0.0, "atoms_near": "Ta 1.52 -1.77 -0.58; Cu -0.43 -0.21 2.35; Ta -0.97 -0.25 -2.31; Cu 1.08 2.29 0.44; Ta -1.61 2.02 -0.33; Cu 0.80 1.66 -1.97; Ta -2.71 -0.57 0.22; Cu 2.77 0.59 -0.05; Ta -1.31 -2.73 -1.03; Ta 2.08 -1.35 2.27; Cu 0.15 2.06 2.73; Cu 1.67 -0.41 -2.99; Ta -0.26 -3.18 1.52"}, "moving_most_across_the_top": "the guest", "at_the_end": {"neighbours": {"Cu": {"count": 2, "shortest_Å": 2.42, "mean_Å": 2.52}, "Ta": {"count": 8, "shortest_Å": 2.49, "mean_Å": 2.74}}, "charge_e": -1.44, "volume_Å³": 18.6, "moment_μB": 0.0}, "jump_Å": 2.3, "neighbours_left_behind": 8, "other_atoms_that_moved_over_1_Å": ["Cu 2.5", "Cu 2.0", "Cu 1.6"], "band": [[0.0, 0.0], [0.2, 0.09], [0.4, 0.21], [0.6, 0.38], [0.6, 0.38], [0.5, 0.2], [0.6, 0.21], [0.8, 0.58], [1.0, 0.83], [1.7, 0.2], [2.3, -0.03]], "other_bands'_tops_eV": ["0.85", "0.85", "1.25 (unfinished)", "1.33 (unfinished)", "1.34 (unfinished)"], "moved_with_spin": false, "rise_in_the_cell's_pressure_from_start_to_top_GPa": 0.63}}, {"cell": 2, "took_the_site_of_a_host_atom": "Cu", "solution_energy_eV": {"r²SCAN": 0.08, "PBEsol": 0.23, "RPBE": 0.25}, "barrier_eV": {"r²SCAN": 1.3, "PBEsol": 1.31, "RPBE": 1.16}, "top_over_the_element_eV": {"r²SCAN": 1.38, "PBEsol": 1.54, "RPBE": 1.41}, "end_over_start_eV": {"r²SCAN": -0.19, "PBEsol": -0.19, "RPBE": -0.11}, "log10_of_the_hop's_rate_per_s": {"100 °C": {"r²SCAN": -4.7, "PBEsol": -4.7, "RPBE": -2.8, "spread": 1.9}, "400 °C": {"r²SCAN": 3.4, "PBEsol": 3.4, "RPBE": 4.4, "spread": 1.0}}, "in_r²SCAN": {"start's_distance_from_the_void_Å": 2.3, "at_the_start": {"neighbours": {"Cu": {"count": 3, "shortest_Å": 2.38, "mean_Å": 2.49}, "Ta": {"count": 6, "shortest_Å": 2.5, "mean_Å": 2.67}}, "charge_e": -1.21, "volume_Å³": 18.2, "moment_μB": 0.0, "atoms_near": "Cu 0.83 -2.16 -0.53; Cu 0.60 1.99 -1.32; Ta -1.95 -1.51 0.40; Ta 1.58 1.65 1.21; Cu 1.80 -1.22 1.47; Ta -1.66 1.96 0.52; Ta -1.63 0.44 -2.11; Ta -0.76 0.15 2.60; Ta 2.82 -0.09 -0.76; Cu -0.93 -2.26 -2.26"}, "host_atoms_displaced_over_1_Å_at_the_start": {"Cu": 1}, "rise_in_the_cell's_pressure_on_insertion_GPa": 1.77, "estimated_change_at_a_relaxed_volume_eV": {"solution_energy": -0.08, "barrier": -0.02}, "at_the_top": {"neighbours": {"Cu": {"count": 5, "shortest_Å": 2.41, "mean_Å": 2.76}, "Ta": {"count": 6, "shortest_Å": 2.62, "mean_Å": 2.76}}, "charge_e": -1.04, "volume_Å³": 18.4, "moment_μB": 0.0, "atoms_near": "Cu -0.50 0.60 -2.28; Cu 1.71 -1.42 1.05; Ta 0.65 2.52 0.29; Ta -0.86 -1.85 1.65; Ta -1.65 1.02 1.79; Ta -2.58 -0.43 -0.58; Cu 0.70 0.59 2.54; Ta 2.16 0.87 -1.56; Cu 1.83 -1.95 -1.57; Cu 2.68 0.87 1.36; Ta -0.80 -2.89 -1.06"}, "moving_most_across_the_top": "Cu, 2.5 Å from the guest", "at_the_end": {"neighbours": {"Cu": {"count": 6, "shortest_Å": 2.55, "mean_Å": 2.66}, "Ta": {"count": 7, "shortest_Å": 2.5, "mean_Å": 2.93}}, "charge_e": -0.9, "volume_Å³": 17.8, "moment_μB": 0.0}, "jump_Å": 2.39, "neighbours_left_behind": 3, "other_atoms_that_moved_over_1_Å": ["Cu 2.3", "Cu 2.0", "Cu 2.0", "Cu 1.2"], "band": [[0.0, 0.0], [0.2, 0.16], [0.3, 0.35], [0.4, 0.42], [0.5, 0.5], [0.8, 0.81], [1.2, 1.2], [1.5, 1.37], [2.0, 0.87], [2.3, 0.04], [2.4, -0.18]], "other_bands'_tops_eV": ["1.43", "1.43", "1.43", "1.43", "1.53"], "moved_with_spin": false, "rise_in_the_cell's_pressure_from_start_to_top_GPa": 0.23}}, {"cell": 3, "took_the_site_of_a_host_atom": "Ta", "solution_energy_eV": {"r²SCAN": -0.09, "PBEsol": 0.06, "RPBE": -0.04}, "barrier_eV": {"r²SCAN": 0.48, "PBEsol": 0.46, "RPBE": 0.37}, "top_over_the_element_eV": {"r²SCAN": 0.39, "PBEsol": 0.52, "RPBE": 0.34}, "end_over_start_eV": {"r²SCAN": 0.08, "PBEsol": 0.11, "RPBE": 0.04}, "log10_of_the_hop's_rate_per_s": {"100 °C": {"r²SCAN": 6.4, "PBEsol": 6.7, "RPBE": 7.9, "spread": 1.5}, "400 °C": {"r²SCAN": 9.6, "PBEsol": 9.7, "RPBE": 10.4, "spread": 0.8}}, "in_r²SCAN": {"start's_distance_from_the_void_Å": 1.8, "at_the_start": {"neighbours": {"Cu": {"count": 7, "shortest_Å": 2.39, "mean_Å": 2.78}, "Ta": {"count": 7, "shortest_Å": 2.44, "mean_Å": 2.99}}, "charge_e": -0.7, "volume_Å³": 17.6, "moment_μB": 0.0, "atoms_near": "Cu 0.26 -1.03 2.14; Ta 2.07 0.44 -1.21; Ta -2.20 0.54 -1.07; Cu -0.20 2.16 -1.55; Cu 0.04 -2.67 0.27; Cu -0.09 0.02 -2.84; Ta 0.69 2.69 0.81; Cu -1.30 -1.96 -1.77; Cu -1.80 2.18 0.86; Cu -2.37 -1.69 0.55; Ta 2.53 -1.53 0.74; Ta 1.33 -2.20 -2.06; Ta 2.73 1.18 1.60; Ta -2.25 0.32 2.52"}, "host_atoms_displaced_over_1_Å_at_the_start": {"Cu": 2, "Ta": 1}, "rise_in_the_cell's_pressure_on_insertion_GPa": 1.71, "estimated_change_at_a_relaxed_volume_eV": {"solution_energy": -0.07, "barrier": -0.02}, "at_the_top": {"neighbours": {"Cu": {"count": 4, "shortest_Å": 2.35, "mean_Å": 2.59}, "Ta": {"count": 7, "shortest_Å": 2.46, "mean_Å": 2.84}}, "charge_e": -1.03, "volume_Å³": 17.6, "moment_μB": 0.0, "atoms_near": "Cu 1.34 -1.25 1.47; Ta 1.84 0.15 -1.63; Ta -1.53 0.63 -1.88; Ta -1.90 0.35 1.69; Cu -1.96 -1.73 -0.30; Cu 0.72 -2.49 -0.61; Cu -1.38 2.34 0.13; Ta 1.14 2.60 -0.12; Ta 0.53 1.02 2.60; Cu -0.61 -1.88 -2.59; Ta -0.95 -2.47 1.94; Ta 3.15 0.99 0.74; Cu 0.39 2.23 -2.67"}, "moving_most_across_the_top": "the guest", "at_the_end": {"neighbours": {"Cu": {"count": 4, "shortest_Å": 2.42, "mean_Å": 2.62}, "Ta": {"count": 7, "shortest_Å": 2.52, "mean_Å": 2.83}}, "charge_e": -1.12, "volume_Å³": 18.5, "moment_μB": 0.0}, "jump_Å": 2.37, "neighbours_left_behind": 7, "other_atoms_that_moved_over_1_Å": ["Ta 1.8", "Cu 1.8", "Cu 1.6", "Cu 1.4", "Cu 1.2", "Cu 1.1"], "band": [[0.0, 0.0], [0.6, 0.27], [1.1, 0.58], [1.4, 0.57], [1.7, 0.46], [1.9, 0.46], [2.0, 0.41], [1.9, 0.48], [1.9, 0.43], [2.2, 0.34], [2.4, 0.26]], "other_bands'_tops_eV": ["0.60", "0.99", "0.92 (unfinished)", "1.31 (unfinished)"], "moved_with_spin": false, "rise_in_the_cell's_pressure_from_start_to_top_GPa": 0.21}}, {"cell": 3, "took_the_site_of_a_host_atom": "Cu", "doubts": ["Some of these results are doubtful; see the notes after them."], "solution_energy_eV": {"r²SCAN": -0.57, "PBEsol": -0.43, "RPBE": -0.47}, "barrier_eV": {"r²SCAN": 1.99, "PBEsol": 1.94, "RPBE": 1.81}, "top_over_the_element_eV": {"r²SCAN": 1.41, "PBEsol": 1.51, "RPBE": 1.35}, "end_over_start_eV": {"r²SCAN": 0.03, "PBEsol": -0.04, "RPBE": -0.05}, "log10_of_the_hop's_rate_per_s": {"100 °C": {"r²SCAN": -13.9, "PBEsol": -13.3, "RPBE": -11.6, "spread": 2.3}, "400 °C": {"r²SCAN": -1.7, "PBEsol": -1.4, "RPBE": -0.4, "spread": 1.3}}, "in_r²SCAN": {"start's_distance_from_the_void_Å": 1.5, "at_the_start": {"neighbours": {"Cu": {"count": 5, "shortest_Å": 2.68, "mean_Å": 2.86}, "Ta": {"count": 7, "shortest_Å": 2.47, "mean_Å": 2.79}}, "charge_e": -1.12, "volume_Å³": 18.9, "moment_μB": 0.0, "atoms_near": "Ta 0.92 -0.73 2.18; Ta -1.77 0.24 -1.85; Cu 1.14 -0.21 -2.42; Cu 2.53 -0.91 -0.40; Ta -1.36 -2.20 0.86; Cu -0.26 -2.02 -1.83; Ta 0.24 2.13 1.87; Ta 0.43 2.30 -1.63; Ta -1.87 2.18 0.27; Cu 1.11 -2.76 0.08; Ta -1.99 0.02 2.47; Cu 2.77 0.91 1.26; Cu -3.36 -0.30 0.12; Cu 2.87 1.62 -0.97"}, "host_atoms_displaced_over_1_Å_at_the_start": {"Cu": 3, "Ta": 1}, "rise_in_the_cell's_pressure_on_insertion_GPa": 1.76, "estimated_change_at_a_relaxed_volume_eV": {"solution_energy": -0.07, "barrier": -0.07}, "at_the_top": {"neighbours": {"Cu": {"count": 6, "shortest_Å": 2.42, "mean_Å": 2.69}, "Ta": {"count": 6, "shortest_Å": 2.52, "mean_Å": 2.79}}, "charge_e": -0.95, "volume_Å³": 17.4, "moment_μB": 0.0, "atoms_near": "Cu -0.27 -1.65 -1.75; Ta -0.74 2.35 0.52; Cu -1.41 -2.07 0.44; Cu 1.58 -0.98 1.81; Cu 1.24 1.88 -1.38; Ta -0.83 -0.10 2.54; Ta 2.60 -0.47 -0.59; Cu 1.56 1.67 1.60; Ta -1.48 1.10 -2.11; Ta -2.85 0.26 0.31; Ta 1.33 -2.87 -0.15; Cu 0.68 0.02 -3.11; Cu 0.03 -2.77 2.21"}, "moving_most_across_the_top": "Cu, 4.0 Å from the guest", "at_the_end": {"neighbours": {"Cu": {"count": 5, "shortest_Å": 2.47, "mean_Å": 2.65}, "Ta": {"count": 7, "shortest_Å": 2.55, "mean_Å": 2.82}}, "charge_e": -1.03, "volume_Å³": 17.6, "moment_μB": 0.0}, "jump_Å": 2.58, "neighbours_left_behind": 6, "other_atoms_that_moved_over_1_Å": ["Cu 2.8", "Cu 2.6", "Ta 2.5", "Ta 2.3", "Cu 2.2", "Cu 2.2", "Cu 1.8"], "band": [[0.0, 0.0], [0.4, 0.26], [1.0, 1.32], [1.6, 1.7], [2.2, 1.91], [2.4, 1.94], [2.4, 1.6], [2.5, 1.14], [2.6, 0.66], [2.6, 0.21], [2.6, 0.04]], "other_bands'_tops_eV": ["2.32 (unfinished)", "2.91 (unfinished)", "3.05 (unfinished)", "3.12 (unfinished)"], "moved_with_spin": false, "rise_in_the_cell's_pressure_from_start_to_top_GPa": 0.7}, "notes_on_the_results": {"doubts": ["The motion across the top is chiefly that of other atoms, so the barrier of the hopping atom's own step may differ."]}}], "run_times": ["a search for paths on the learned potential PET-MAD-S 1.6 (101 atoms): 2,694 s on 16 vCPUs (AMD EPYC).", "r²SCAN relaxations and elastic bands in our DFT code, for a guest in a void, 12 runs (101 atoms): 62 to 129 s each on one H200.", "searches for saddles and their ends with a learned potential, and not DFT, 6 runs (101 atoms): 21 to 102 s each on one shared H100.", "searches for lower electronic states, and single points in r²SCAN, PBEsol and RPBE, in our DFT code, 8 runs (100 to 101 atoms): 49 to 165 s each on one H200.", "r²SCAN relaxation of an element's crystal in our DFT code (2 atoms): 12 s on 8 vCPUs (AMD EPYC).", "PBEsol relaxation of an element's crystal in our DFT code (2 atoms): 9 s on 8 vCPUs (AMD EPYC).", "RPBE relaxation of an element's crystal in our DFT code (2 atoms): 8 s on 8 vCPUs (AMD EPYC).", "searches for lower electronic states, and single points in r²SCAN, PBEsol and RPBE, in our DFT code (100 atoms): 58 s on one H100."]}